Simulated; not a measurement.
{"formula": "CaAl2O4", "space_group": "P2_1/c", "property": "point defect", "of": {"defect": "La on Ca's site", "site": ["Ca", "4e", 0.0008, 0.2141, 0.128]}, "method": {"name": "HSE06 supercell at one k-point, with the atoms held where r²SCAN left them after a search in PBEsol, and corrected for its size", "program": "VASP 6.6.1, with our DFT code for the band gap and the permittivities, and pydefect 0.10.1 for the correction", "known_error": "Twenty donors' levels were 0.13 eV from measured ones on average, but the eight deeper than 0.1 eV were 0.3 off and the worst 1.2."}, "notes": ["Only the nearest neighbours are listed, so longer bonds may be left out.", "The remaining notes are on the crystal's structure and ground state.", "The measured crystal that matches it was made under high pressure, and may be only metastable at normal pressure.", "A real form can lie above another if it is made at high pressure or temperature. DFT can also misrank two forms, as r²SCAN puts rutile above anatase, and hcp Co above bcc.", "The gap in r²SCAN is typically 20 to 30% too narrow, by our tests."], "caution": "Some of these results are doubtful; see the notes after them.", "structure": {"cell": {"a": 7.937, "b": 8.604, "c": 10.274, "beta": 94.99}, "sites": [["Ca", "4e", 0.0008, 0.2141, 0.128], ["Ca", "4e", 0.4653, 0.2413, 0.1461], ["Al", "4e", 0.1787, 0.5559, 0.1388], ["Al", "4e", 0.2255, 0.0591, 0.3682], ["Al", "4e", 0.2934, 0.6081, 0.6162], ["Al", "4e", 0.304, 0.0976, 0.8901], ["O", "4e", 0.0212, 0.5156, 0.8301], ["O", "4e", 0.151, 0.7424, 0.0726], ["O", "4e", 0.2147, 0.0654, 0.0393], ["O", "4e", 0.23, 0.2442, 0.2921], ["O", "4e", 0.2712, 0.0777, 0.5376], ["O", "4e", 0.2844, 0.5752, 0.2974], ["O", "4e", 0.3495, 0.5665, 0.7824], ["O", "4e", 0.4886, 0.6578, 0.5612]], "relaxed_in": "r²SCAN", "starting_structure": "a measured one from the Crystallography Open Database"}, "values": {"host_band_gap_eV": 6.26, "stable_charges": null, "transition_levels": [{"charges": "+1/0", "above_valence_band_eV": null, "below_conduction_band_eV": null}]}, "ground_state": {"method": "r²SCAN", "program": "our DFT code", "energy_above_hull_meV_per_atom": 10, "magnetic_order": "none"}, "notes_on_the_results": {"notes": ["Charges from +1 to −1 were calculated, in a supercell of 112 atoms whose images lie 11.7 Å apart. There, at one mean-value k-point, away from Γ, VASP relaxed ten defect structures with PBEsol, and then, with r²SCAN, the best at each charge that the defect held. A relaxation stops, often at its first step in the second functional, once it is predicted to gain under 4 meV more in the first or 8 meV in the second, and that gain is counted. One that runs out of steps may have up to 50 meV left. The size correction (after Kumagai and Oba) uses a static permittivity of 7.9 to 11.0 by axis. Of two sites it is on the one that is lowest at a charge of +1, by 0.06 eV in PBEsol. Its other charges were started only there, and on another site its levels may differ.", "VASP then ran HSE06 on two of the defect's structures and on the perfect cell, with the atoms held. Those are the states that were stable in r²SCAN or might become so, and the hybrid hasn't tested any other charge. The valence-band top is the perfect cell's highest level, moved by r²SCAN's step from its k-point to the true top, and the gap of 6.3 eV is HSE06's by our DFT code.", "The study in r²SCAN has these doubts. At a charge of 0 the electron settles on La, whose empty 4f levels r²SCAN puts too low, so that charge's energy and levels aren't settled. The hybrid ran only on its structures, so a level beside a charge of 0 isn't settled here either.", "As the Fermi level rises through the gap, the defect's charge seems to go from +1 to 0. (+1/0) isn't settled: at a charge of 0, the study in r²SCAN, with self-interaction taken out, traps its electron, and the hybrid binds it less than that study does, and by under 0.6 eV if at all, on a structure from that study. It isn't known whether the defect can turn negative.", "Counting from the valence-band top, the study from r²SCAN's energies, in the same gap, has (+1/0) at 4.90 eV. That study's energy at a charge of 0 isn't plain r²SCAN's, whose self-interaction tends to spread a carrier. The trapped electron's energy is taken from its orbital, as calculated in the same structure without that carrier. Not all of that study's levels are settled.", "At a charge of +1, it has 6 O at 2.39 to 2.72 Å, where Ca had 6 O at 2.33 to 2.86 Å.", "With self-interaction taken out, the study in r²SCAN traps an electron 1.36 eV from the conduction-band bottom, at a charge of 0. Methods can differ by half an eV or more on such a carrier, even on one structure.", "Where La has a partly filled d or f shell, its levels are less sure, since its structures and spins are r²SCAN's, and a hybrid too can misplace such a shell. At a charge of −1 the extra electrons spread widely from each of the search's usual starting structures that settled in PBEsol, whose conduction band lies too low. So four distorted starting structures were relaxed again at a k-point where that band lies 0.62 eV higher. The lowest structure that kept those electrons localised was relaxed in r²SCAN at the usual k-point, and kept them there too.", "These further numbers aren't settled. A state at a charge of 0 isn't counted, since a carrier is bound less than in r²SCAN with its self-interaction taken out. If it is counted, then by HSE06's own states, at +1 and 0, (+1/0) lies 0.62 eV inside the conduction band.", "No starting structure put a second electron into the first one's distortion, so a state with two may lie lower than any here, which would deepen its level or add one.", "HSE06 often makes so wide a gap too narrow, by a few tenths of an eV or, in the widest, by over 2 eV, so levels may lie further from one edge or both than is given, and one just inside the true gap may be missed.", "The remaining notes are on the crystal's structure and ground state.", "The crystal lies 10 meV per atom above another structure of this formula, one from the Materials Project in space group P2_1/m."]}, "run_times": {"this_property": ["Our DFT code, r²SCAN single point (56 atoms, 18 k-points): 10 s on 16 vCPUs (AMD EPYC).", "Our DFT code, HSE06 single point with band energies (56 atoms, 8 k-points, bands at 2 k-points): 3.9 min on 16 vCPUs (AMD EPYC).", "Our DFT code, r²SCAN single point with band energies (56 atoms, 36 k-points, bands at 4 k-points): 15 s on 16 vCPUs (AMD EPYC).", "Our DFT code, r²SCAN DFPT Γ-point phonons, permittivity and Born charges with their ground state (56 atoms, 18 k-points, further k-points of its own for the field's response): 2.3 min on 16 vCPUs (AMD EPYC).", "pydefect, finite-size charge corrections, 17 runs: 2 to 4 s each on 4 vCPUs, summing to 41 s.", "Its runs, timed or not, include those on the perfect crystal, and the semilocal search for the defect's structures."]}}